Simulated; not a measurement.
{"formula": "Sb2TeS2", "space_group": "R3m", "property": "point defect", "of": {"defect": "S vacancy", "site": ["S", "3a", 0, 0, 0.8312]}, "method": {"name": "HSE06 supercell at one k-point, with the atoms held where r²SCAN+rVV10 left them after a search in PBEsol, and corrected for its size", "program": "VASP 6.6.1, with our DFT code for the band gap and the permittivities, and pydefect 0.10.1 for the correction", "known_error": "Seven anion vacancies' levels were 0.5 eV from measured ones on average."}, "notes": ["The remaining notes are on the crystal's structure and ground state.", "Without spin–orbit coupling, a narrow gap in r²SCAN+rVV10 of a compound of Sb, Te, Hg or Tl can be too wide as well as too narrow.", "With spin–orbit coupling a gap in r²SCAN+rVV10 is usually too narrow, so it needn't be nearer the real one than the gap without."], "caution": "Some of these results are doubtful; see the notes after them.", "values": {"host_band_gap_eV": 1.05, "stable_charges": null, "transition_levels": [{"charges": "+2/0", "above_valence_band_eV": null, "below_conduction_band_eV": null}]}, "structure": {"cell": {"a": 4.026, "c": 28.719}, "sites": [["Sb", "3a", 0, 0, 0], ["Sb", "3a", 0, 0, 0.2121], ["Te", "3a", 0, 0, 0.3958], ["S", "3a", 0, 0, 0.6048], ["S", "3a", 0, 0, 0.8312]], "relaxed_in": "r²SCAN+rVV10", "starting_structure": "a calculated one from the Alexandria database"}, "ground_state": {"method": "r²SCAN+rVV10", "program": "our DFT code", "energy_above_hull_meV_per_atom": 44, "magnetic_order": "none"}, "notes_on_the_results": {"notes": ["Charges from +2 to 0 were calculated, in a supercell of 50 atoms whose images lie 10.7 Å apart. There, at one mean-value k-point, away from Γ, VASP relaxed eight defect structures with PBEsol, and then, with r²SCAN+rVV10, the best at each charge that the defect held. A relaxation stops, often at its first step in the second functional, once it is predicted to gain under 4 meV more in the first or 8 meV in the second, and that gain is counted. One that runs out of steps may have up to 50 meV left. The size correction (after Kumagai and Oba) uses a static permittivity of 17 to over 200 by axis. Of two sites it is on the one that is lowest at a charge of +2, by 0.27 eV in PBEsol. Its other charges were started only there, and on another site its levels may differ.", "VASP then ran HSE06 on two of the defect's structures and on the perfect cell, with the atoms held. Those are the states that were stable in r²SCAN or might become so, and the hybrid hasn't tested any other charge. The valence-band top is the perfect cell's highest level, moved by r²SCAN's step from its k-point to the true top, and the gap of 1.1 eV is HSE06's by our DFT code. These values leave out spin–orbit coupling, which narrows the ground state's gap by 0.31 eV.", "As the Fermi level rises through the gap, the defect's charge seems to go from +2 to 0. (+2/0) isn't settled: at a charge of +1, no state was found that holds its electron, but with a calculated band mass of 20 free-electron masses that would be bound too tightly for a hydrogen-like model. Whatever that state's energy, the charges +2 and 0 cross 0.98 eV above the valence-band top and 0.07 eV below the conduction-band bottom. The charge of 0 may not be stable at all, since the state at a charge of +1 may lie lower. No negative state was found to be stable in the gap.", "Counting from the valence-band top, the study from r²SCAN+rVV10's energies, in the same gap, has (+2/0) unsettled at 0.85 eV.", "At a charge of +2, its 3 nearest Sb (at first 2.70 Å away) move about 0.15 Å outwards. At a charge of 0, its 3 nearest Sb (at first 2.70 Å away) move by up to 0.5 Å inwards.", "No run was made at a negative charge, since the search stops where PBEsol shows no level of the defect's own for more electrons, so such a state isn't ruled out."]}, "run_times": {"this_property": ["Our DFT code, r²SCAN single point, 2 runs (5 atoms): 8 s (100 k-points) and 9 s (392 k-points) on 4 vCPUs (Intel Xeon).", "Our DFT code, r²SCAN single point with band energies, 7 runs (5 atoms): from 7 s (200 k-points, bands at 60 k-points) to 16 s (200 k-points, bands at 104 k-points) on 4 vCPUs, summing to 77 s.", "Our DFT code, HSE06 single point with band energies (5 atoms, 121 k-points, bands at 6 k-points): 75 s on 16 vCPUs (AMD EPYC).", "Our DFT code, r²SCAN DFPT Γ-point phonons, permittivity and Born charges with their ground state (5 atoms, 200 k-points, 1,350-point k-mesh for the density and further k-points of its own for the field's response): 3.3 min on 4 vCPUs (Intel Xeon 6975P-C).", "Our DFT code, r²SCAN DFPT Γ-point phonons with their ground state (5 atoms, 722 k-points): 4 s on one H100 GPU.", "pydefect, finite-size charge corrections, 7 runs: 2 to 4 s each on 4 vCPUs, summing to 21 s.", "Its runs, timed or not, include those on the perfect crystal, and the semilocal search for the defect's structures."]}}